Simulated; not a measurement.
{"material": "Li on In₂AsP(001)", "family": "semiconductors under one contact", "design": {"semiconductor": "In2AsP", "face": "(001)", "contact": "Li"}, "name": "Li on In₂AsP(001)", "semiconductor": "In2AsP", "semiconductor_face": "(001)", "contact": "Li", "contact_structure": "bcc", "contact_space_group": "Im-3m", "spin": "none, so any magnetic order is left out", "terminating_element": null, "segregated_element": null, "method": "Periodic cells of alternating semiconductor and contact, each with two interfaces and its own orientation of the contact, which takes the strain. The learned potential PET-MAD chose each cell's endings and arrangement. Our DFT code then relaxed all but the semiconductor's middle in r²SCAN (PAW, 480 eV). A barrier joins r²SCAN's Fermi level to the bulk's HSE06 band edges through the electrostatic potential in that middle, with spin–orbit coupling in the valence edge. It and the interface energy are means of the cell's two interfaces. The interface energy is against the bulk semiconductor and the strained contact, whose strain energy is the learned potential's, at the chemical potentials given, which are in the middle of any range that is left free, and against the pure element for any added atoms. That with no reservoir has each cell at the potentials that favour it least, of those that the two crystals allow with the difference between the two mixed elements held as given. A relaxation has settled once its forces are under 0.12 eV/Å and the next step promises under 0.03 eV, or once they are under 0.35 eV/Å and two steps have gained under 0.03 eV.", "check_against_measurements": {"summary": "The calculated electron barriers were compared with 84 published values, for cleanly laid metals and a few silicides on 16 semiconductors, and their difference between two semiconductors under one contact was 0.42 eV off (root mean square), or 0.38 eV without two partly finished cases. Diamond, SiC, GaN and ZnO were then set aside, as their barriers had been 0.6 to 1.2 eV off in separate checks of changing the contact, and on the other eleven it was 0.30 eV off, against 0.58 eV for predicting none, with barriers that were 0.16 eV too low on average, and nearly 0.4 eV on ZnS, ZnTe and CdTe. The difference between two contacts on one III–V crystal was worse than predicting none, and so was that between two nitrides or other such compounds on Si or Ge. On Ge, counting a later comparison, six of the seven contacts that were calculated under 0.35 eV measure 0.49 to 0.60. The ordered alloys, InAs, GaSb, AlSb, AlP, BP, BAs, BeTe, CdSe, the polar faces of CdS, compound contacts on any of these but Si and Ge, hole barriers, interface energies and the effect of changing the face are unchecked.", "properties": {"electron barrier": {"bar": "missed, with an error in a change of 0.42 eV, against a bar of 0.40 and 1.50 for predicting no change, once two partly finished cases are counted", "least_change_taken_as_resolved": "0.45 eV"}}, "failed": {"a barrier's change between two contacts on one III–V crystal": "an error in a change of 0.22 eV, against a bar of 0.40 and 0.17 for predicting no change", "a barrier's change between two nitrides or other such compounds on Si or Ge": "an error in a change of 0.36 eV, against a bar of 0.40 and 0.26 for predicting no change"}}, "notes": ["arsenic's chemical potential is against its layers as r²SCAN relaxed them, which lie much further apart than in grey arsenic", "every interface is clean and at 0 K; the search lets the outer 3 to 4 Å of each crystal mix, which for a reactive metal can take up most or all of the contact, as that may be only 11 Å thick", "the search is short and can miss the lowest arrangement, and the barriers have no image lowering or band bending", "the k-mesh is shifted to leave out the zone's centre, so states at a band's very edge aren't sampled; a negative barrier means that the Fermi level lies in the band, and its size is rough", "VASP supplied the band edges' small steps from the k-mesh to the true extrema, and the spin–orbit shift", "the two mixed elements' chemical potentials differ as the energies of formation of InAs and InP do, or as nearly as the contact allows", "In₂AsP is an ordered crystal, which stands for the alloy with equal parts"], "caution": "Some of these results are doubtful; see the notes after them.", "electron_barrier_eV": -0.65, "hole_barrier_eV": 1.4, "hse06_band_gap_eV": 0.75, "interface_energy_J_per_m2": -2.61, "interface_energy_with_no_reservoir_J_per_m2": -2.3, "values_are": "means over the cells", "cells_without_a_result": 0, "barrier_standard_error_eV": 0.14, "barrier_standard_error_is": "from the difference between a cell's two interfaces", "chemical_potentials_against_the_elements_eV": {"In": -0.37, "As": -0.39, "P": -0.37, "Li": 0.0}, "cells": [{"contact_face": "(110)", "contact_strains_percent": [5.8, -0.2], "area_angstrom2": 54.1, "formula": "As16In27Li34P17", "electron_barrier_eV": -0.72, "hole_barrier_eV": 1.47, "interface_energy_J_per_m2": -2.65, "rough_electron_barriers_at_the_semiconductors_upper_and_lower_faces_from_the_field_in_its_middle_eV": [-0.34, -1.1], "depth_of_the_deepest_atom_whose_bonding_differs_from_the_bulks_angstrom": 4.5, "k_mesh": [6, 4, 1], "largest_force_eV_per_angstrom": 0.052, "relaxation_settled": true, "thickest_mixed_layer_angstrom": 5.2, "contact_atoms": 34, "contact_atoms_over_3.6_angstrom_from_the_semiconductors": 0, "structure_from_the_learned_potential": {"lattice_angstrom": [[4.247, 4.248, 0.0], [-8.495, 4.248, 0.0], [0.112, 2.152, 38.311]], "species": ["P", "As", "Li", "Li", "Li", "Li", "Li", "Li", "P", "P", "P", "Li", "Li", "Li", "In", "In", "In", "As", "As", "As", "In", "In", "In", "P", "P", "P", "In", "In", "In", "As", "As", "As", "In", "In", "In", "P", "P", "P", "In", "In", "In", "As", "As", "As", "In", "In", "In", "P", "P", "P", "In", "In", "In", "As", "As", "As", "In", "In", "In", "P", "P", "P", "Li", "In", "Li", "In", "Li", "P", "Li", "In", "Li", "As", "Li", "Li", "Li", "Li", "Li", "Li", "Li", "Li", "As", "As", "Li", "Li", "Li", "Li", "Li", "Li", "Li", "Li", "Li", "Li", "Li", "Li"], "cartesian_positions_angstrom": [[2.171, 4.191, -16.831], [-2.179, 4.292, -16.83], [4.217, 4.299, -15.316], [0.028, 4.229, -15.47], [-4.245, 4.203, -15.261], [2.143, 2.482, -14.978], [-2.13, 6.04, -14.964], [-2.122, 2.092, -15.23], [-4.24, 6.378, -13.65], [0.016, 2.118, -13.678], [-4.25, 2.13, -13.67], [-6.364, 6.355, -12.262], [-2.116, 2.125, -12.336], [-2.115, 6.396, -12.255], [0.007, 4.248, -12.173], [0.008, 0.013, -12.136], [-4.236, 4.243, -12.133], [2.124, 4.253, -10.558], [-2.106, 4.246, -10.554], [-6.362, 4.251, -10.539], [-2.121, 6.37, -8.891], [-6.37, 6.383, -8.892], [-2.126, 2.125, -8.896], [-4.247, 2.124, -7.501], [-4.247, 6.372, -7.501], [0.0, 2.124, -7.501], [-4.247, 4.248, -6.048], [0.0, 0.0, -6.048], [0.0, 4.248, -6.048], [-6.371, 4.248, -4.501], [2.124, 4.248, -4.501], [-2.124, 4.248, -4.501], [-2.124, 6.372, -2.952], [-6.371, 6.372, -2.952], [-2.124, 2.124, -2.952], [-4.247, 2.124, -1.5], [-4.247, 6.372, -1.5], [0.0, 2.124, -1.5], [-4.247, 4.248, -0.047], [0.0, 0.0, -0.047], [0.0, 4.248, -0.047], [-6.371, 4.248, 1.5], [2.124, 4.248, 1.5], [-2.124, 4.248, 1.5], [-2.124, 6.372, 3.048], [-6.371, 6.372, 3.048], [-2.124, 2.124, 3.048], [-4.247, 2.124, 4.501], [-4.247, 6.372, 4.501], [0.0, 2.124, 4.501], [-4.247, 4.248, 5.954], [0.0, 0.0, 5.954], [0.0, 4.248, 5.954], [-6.371, 4.248, 7.501], [2.124, 4.248, 7.501], [-2.124, 4.248, 7.501], [-2.117, 6.365, 9.037], [-6.319, 6.376, 8.998], [-2.196, 2.126, 9.006], [-4.241, 2.123, 10.575], [-0.015, 2.18, 10.51], [-4.25, 6.329, 10.625], [-4.251, 4.202, 11.895], [-8.561, 4.284, 11.908], [2.067, 2.127, 11.999], [-0.239, 4.294, 12.082], [-2.384, 2.084, 12.332], [2.173, 4.099, 13.649], [-4.413, 6.161, 13.644], [-2.242, 4.363, 14.01], [-2.015, 6.54, 12.171], [-6.528, 4.377, 13.709], [0.099, 2.268, 13.98], [-2.162, 1.807, 15.438], [4.167, 4.295, 15.268], [-2.364, 6.593, 15.761], [-4.498, 3.304, 14.793], [0.151, 4.458, 15.377], [-6.349, 6.352, 15.454], [-2.012, 3.999, 16.788], [-0.036, 2.146, 16.809], [0.018, 6.452, 17.208], [2.05, 2.131, 18.299], [-2.033, 6.579, 18.669], [0.435, 4.194, 18.067], [-0.023, -0.118, 17.948], [-4.521, 4.67, 17.59], [-1.98, 1.943, 18.509], [-4.235, 6.415, 20.151], [-2.051, 4.243, 20.439], [0.103, 2.072, 20.205], [-2.072, 8.735, 20.582], [0.148, 6.458, 20.159], [2.265, 4.08, 20.63]]}, "structure_relaxed_in_r2scan": {"lattice_angstrom": [[4.247, 4.248, 0.0], [-8.495, 4.248, 0.0], [0.13, 2.172, 38.362]], "species": ["P", "As", "Li", "Li", "Li", "Li", "Li", "Li", "P", "P", "P", "Li", "Li", "Li", "In", "In", "In", "As", "As", "As", "In", "In", "In", "P", "P", "P", "In", "In", "In", "As", "As", "As", "In", "In", "In", "P", "P", "P", "In", "In", "In", "As", "As", "As", "In", "In", "In", "P", "P", "P", "In", "In", "In", "As", "As", "As", "In", "In", "In", "P", "P", "P", "Li", "In", "Li", "In", "Li", "P", "Li", "In", "Li", "As", "Li", "Li", "Li", "Li", "Li", "Li", "Li", "Li", "As", "As", "Li", "Li", "Li", "Li", "Li", "Li", "Li", "Li", "Li", "Li", "Li", "Li"], "cartesian_positions_angstrom": [[2.175, 4.202, -16.834], [-2.192, 4.284, -16.855], [4.264, 4.299, -15.404], [0.026, 4.233, -15.525], [-4.286, 4.209, -15.336], [2.155, 2.406, -15.05], [-2.14, 6.139, -15.045], [-2.12, 2.09, -15.274], [-4.241, 6.376, -13.674], [0.021, 2.117, -13.713], [-4.259, 2.13, -13.703], [-6.363, 6.358, -12.305], [-2.119, 2.126, -12.396], [-2.122, 6.387, -12.298], [0.002, 4.246, -12.219], [0.02, 0.01, -12.174], [-4.254, 4.243, -12.167], [2.122, 4.254, -10.584], [-2.113, 4.245, -10.578], [-6.367, 4.251, -10.533], [-2.126, 6.358, -8.907], [-6.368, 6.394, -8.908], [-2.124, 2.123, -8.92], [-4.247, 2.124, -7.501], [-4.247, 6.372, -7.501], [0.0, 2.124, -7.501], [-4.247, 4.248, -6.048], [0.0, 0.0, -6.048], [0.0, 4.248, -6.048], [-6.371, 4.248, -4.501], [2.124, 4.248, -4.501], [-2.124, 4.248, -4.501], [-2.124, 6.372, -2.952], [-6.371, 6.372, -2.952], [-2.124, 2.124, -2.952], [-4.247, 2.124, -1.5], [-4.247, 6.372, -1.5], [0.0, 2.124, -1.5], [-4.247, 4.248, -0.047], [0.0, 0.0, -0.047], [0.0, 4.248, -0.047], [-6.371, 4.248, 1.5], [2.124, 4.248, 1.5], [-2.124, 4.248, 1.5], [-2.124, 6.372, 3.048], [-6.371, 6.372, 3.048], [-2.124, 2.124, 3.048], [-4.247, 2.124, 4.501], [-4.247, 6.372, 4.501], [0.0, 2.124, 4.501], [-4.247, 4.248, 5.954], [0.0, 0.0, 5.954], [0.0, 4.248, 5.954], [-6.371, 4.248, 7.501], [2.124, 4.248, 7.501], [-2.124, 4.248, 7.501], [-2.117, 6.364, 9.077], [-6.311, 6.378, 9.028], [-2.192, 2.124, 9.041], [-4.245, 2.138, 10.569], [-0.008, 2.171, 10.496], [-4.249, 6.33, 10.619], [-4.23, 4.219, 11.899], [-8.547, 4.285, 11.94], [2.069, 2.145, 12.033], [-0.291, 4.287, 12.078], [-2.448, 2.064, 12.457], [2.204, 4.079, 13.656], [-4.4, 6.134, 13.681], [-2.255, 4.339, 13.997], [-1.998, 6.551, 12.292], [-6.517, 4.424, 13.692], [0.106, 2.278, 14.007], [-2.154, 1.83, 15.408], [4.203, 4.313, 15.263], [-2.354, 6.57, 15.741], [-4.495, 3.26, 14.76], [0.135, 4.458, 15.357], [-6.324, 6.365, 15.468], [-2.01, 4.003, 16.765], [0.001, 2.174, 16.799], [0.0, 6.406, 17.135], [2.104, 2.165, 18.309], [-2.056, 6.579, 18.683], [0.402, 4.205, 18.078], [0.016, -0.061, 17.98], [-4.561, 4.54, 17.634], [-1.976, 1.893, 18.467], [-4.26, 6.454, 20.194], [-2.032, 4.253, 20.435], [0.106, 2.047, 20.177], [-2.066, 8.714, 20.581], [0.177, 6.465, 20.137], [2.235, 4.147, 20.628]]}}, {"contact_face": "(110)", "contact_strains_percent": [-0.2, -5.9], "area_angstrom2": 72.2, "formula": "As21In34Li48P21", "electron_barrier_eV": -0.76, "hole_barrier_eV": 1.51, "interface_energy_J_per_m2": -2.66, "rough_electron_barriers_at_the_semiconductors_upper_and_lower_faces_from_the_field_in_its_middle_eV": [-0.6, -0.92], "depth_of_the_deepest_atom_whose_bonding_differs_from_the_bulks_angstrom": 4.6, "k_mesh": [4, 4, 1], "largest_force_eV_per_angstrom": 0.042, "relaxation_settled": true, "thickest_mixed_layer_angstrom": 5.7, "contact_atoms": 48, "contact_atoms_over_3.6_angstrom_from_the_semiconductors": 4, "structure_from_the_learned_potential": {"lattice_angstrom": [[8.495, 0.0, 0.0], [0.0, 8.496, 0.0], [-2.656, 0.259, 38.498]], "species": ["P", "In", "Li", "Li", "Li", "Li", "Li", "Li", "Li", "P", "P", "P", "P", "Li", "Li", "Li", "Li", "Li", "Li", "In", "In", "Li", "Li", "As", "As", "As", "As", "In", "In", "In", "In", "P", "P", "P", "P", "In", "In", "In", "In", "As", "As", "As", "As", "In", "In", "In", "In", "P", "P", "P", "P", "In", "In", "In", "In", "As", "As", "As", "As", "In", "In", "In", "In", "P", "P", "P", "P", "In", "In", "In", "In", "As", "As", "As", "As", "In", "In", "In", "In", "P", "P", "P", "P", "Li", "Li", "In", "In", "In", "Li", "Li", "Li", "Li", "As", "As", "Li", "Li", "As", "Li", "Li", "Li", "Li", "Li", "Li", "Li", "As", "As", "Li", "Li", "Li", "Li", "Li", "Li", "Li", "Li", "Li", "Li", "Li", "Li", "Li", "Li", "Li", "Li", "Li", "Li"], "cartesian_positions_angstrom": [[6.478, 0.198, -16.595], [2.277, 1.819, -15.393], [6.322, 6.417, -15.203], [6.312, 2.181, -15.009], [8.236, -0.037, -14.926], [0.49, 4.376, -15.19], [3.875, 4.286, -14.985], [4.626, 8.475, -14.939], [2.212, 7.013, -14.918], [4.257, 6.368, -13.665], [4.253, 2.15, -13.622], [0.027, 6.37, -13.603], [8.492, 2.176, -13.637], [4.166, 8.488, -12.426], [2.136, 2.192, -12.425], [6.358, 6.413, -12.47], [2.169, 6.239, -12.411], [4.312, 4.274, -12.416], [6.369, 2.066, -12.356], [0.036, 8.484, -11.945], [8.492, 4.273, -11.951], [4.272, 6.398, -10.878], [4.221, 2.13, -10.834], [6.2, 0.002, -10.608], [6.204, 4.244, -10.599], [2.308, 0.009, -10.582], [2.308, 4.247, -10.586], [6.414, 6.376, -8.907], [6.416, 2.121, -8.907], [2.084, 6.373, -8.906], [2.079, 2.126, -8.898], [8.495, 6.372, -7.501], [8.495, 2.124, -7.501], [4.247, 6.372, -7.501], [4.247, 2.124, -7.501], [0.0, 0.0, -6.048], [8.495, 4.248, -6.048], [4.247, 0.0, -6.048], [4.247, 4.248, -6.048], [6.371, 8.496, -4.501], [6.371, 4.248, -4.501], [2.124, 8.496, -4.501], [2.124, 4.248, -4.501], [6.371, 6.372, -2.952], [6.371, 2.124, -2.952], [2.124, 6.372, -2.952], [2.124, 2.124, -2.952], [8.495, 6.372, -1.5], [8.495, 2.124, -1.5], [4.247, 6.372, -1.5], [4.247, 2.124, -1.5], [0.0, 0.0, -0.047], [8.495, 4.248, -0.047], [4.247, 0.0, -0.047], [4.247, 4.248, -0.047], [6.371, 8.496, 1.5], [6.371, 4.248, 1.5], [2.124, 8.496, 1.5], [2.124, 4.248, 1.5], [6.371, 6.372, 3.048], [6.371, 2.124, 3.048], [2.124, 6.372, 3.048], [2.124, 2.124, 3.048], [8.495, 6.372, 4.501], [8.495, 2.124, 4.501], [4.247, 6.372, 4.501], [4.247, 2.124, 4.501], [0.0, 0.0, 5.954], [8.495, 4.248, 5.954], [4.247, 0.0, 5.954], [4.247, 4.248, 5.954], [6.371, 8.496, 7.501], [6.371, 4.248, 7.501], [2.124, 8.496, 7.501], [2.124, 4.248, 7.501], [6.324, 6.397, 9.02], [6.309, 2.099, 9.014], [2.167, 6.408, 9.025], [2.163, 2.088, 9.025], [8.484, 6.433, 10.526], [8.47, 2.089, 10.502], [4.252, 6.353, 10.624], [4.248, 2.106, 10.629], [5.596, 4.228, 11.102], [3.036, 4.231, 11.085], [0.038, 4.254, 11.9], [5.182, 8.472, 11.988], [8.128, 0.03, 12.134], [2.129, 1.622, 12.31], [2.127, 6.873, 12.281], [4.362, 5.776, 13.153], [4.386, 2.668, 13.161], [2.194, 4.208, 13.483], [6.353, 4.241, 13.553], [7.709, 6.387, 13.748], [7.832, 2.174, 13.813], [3.692, 8.451, 14.361], [0.979, 8.506, 14.843], [6.766, 0.042, 15.533], [2.322, 2.346, 15.337], [2.3, 6.146, 15.226], [0.169, 4.281, 15.116], [5.889, 5.75, 15.632], [5.913, 2.798, 15.672], [-0.179, 2.038, 16.323], [8.304, 6.538, 16.263], [6.729, 6.941, 18.28], [3.866, 8.331, 16.941], [1.389, 5.883, 18.152], [6.712, 1.783, 18.328], [4.081, 1.509, 19.56], [0.583, 0.034, 17.693], [7.639, 4.321, 17.579], [4.055, 4.263, 17.826], [1.366, 2.609, 18.308], [5.392, -0.96, 20.765], [2.505, 7.668, 20.31], [8.338, 6.105, 20.703], [5.652, 2.129, 21.673], [1.951, 1.874, 21.273], [7.971, 0.447, 20.742], [5.636, 4.656, 20.085], [2.676, 4.582, 20.532], [8.12, 3.452, 20.657]]}, "structure_relaxed_in_r2scan": {"lattice_angstrom": [[8.495, 0.0, 0.0], [0.0, 8.496, 0.0], [-2.683, 0.314, 38.557]], "species": ["P", "In", "Li", "Li", "Li", "Li", "Li", "Li", "Li", "P", "P", "P", "P", "Li", "Li", "Li", "Li", "Li", "Li", "In", "In", "Li", "Li", "As", "As", "As", "As", "In", "In", "In", "In", "P", "P", "P", "P", "In", "In", "In", "In", "As", "As", "As", "As", "In", "In", "In", "In", "P", "P", "P", "P", "In", "In", "In", "In", "As", "As", "As", "As", "In", "In", "In", "In", "P", "P", "P", "P", "In", "In", "In", "In", "As", "As", "As", "As", "In", "In", "In", "In", "P", "P", "P", "P", "Li", "Li", "In", "In", "In", "Li", "Li", "Li", "Li", "As", "As", "Li", "Li", "As", "Li", "Li", "Li", "Li", "Li", "Li", "Li", "As", "As", "Li", "Li", "Li", "Li", "Li", "Li", "Li", "Li", "Li", "Li", "Li", "Li", "Li", "Li", "Li", "Li", "Li", "Li"], "cartesian_positions_angstrom": [[6.495, 0.162, -16.639], [2.276, 1.822, -15.511], [6.315, 6.366, -15.34], [6.34, 2.219, -15.116], [8.28, -0.042, -15.021], [0.461, 4.397, -15.346], [3.91, 4.288, -15.094], [4.615, 8.476, -15.025], [2.23, 6.912, -15.046], [4.258, 6.376, -13.679], [4.27, 2.146, -13.657], [0.041, 6.373, -13.61], [8.536, 2.148, -13.65], [4.141, 8.494, -12.503], [2.158, 2.241, -12.535], [6.361, 6.479, -12.592], [2.176, 6.222, -12.506], [4.357, 4.272, -12.508], [6.377, 2.03, -12.47], [0.046, 8.504, -11.996], [8.463, 4.258, -12.023], [4.28, 6.389, -10.954], [4.236, 2.133, -10.915], [6.188, -0.002, -10.613], [6.188, 4.243, -10.597], [2.324, 0.006, -10.584], [2.301, 4.249, -10.611], [6.41, 6.376, -8.951], [6.414, 2.114, -8.95], [2.087, 6.371, -8.95], [2.081, 2.126, -8.945], [8.495, 6.372, -7.501], [8.495, 2.124, -7.501], [4.247, 6.372, -7.501], [4.247, 2.124, -7.501], [0.0, 0.0, -6.048], [8.495, 4.248, -6.048], [4.247, 0.0, -6.048], [4.247, 4.248, -6.048], [6.371, 8.496, -4.501], [6.371, 4.248, -4.501], [2.124, 8.496, -4.501], [2.124, 4.248, -4.501], [6.371, 6.372, -2.952], [6.371, 2.124, -2.952], [2.124, 6.372, -2.952], [2.124, 2.124, -2.952], [8.495, 6.372, -1.5], [8.495, 2.124, -1.5], [4.247, 6.372, -1.5], [4.247, 2.124, -1.5], [0.0, 0.0, -0.047], [8.495, 4.248, -0.047], [4.247, 0.0, -0.047], [4.247, 4.248, -0.047], [6.371, 8.496, 1.5], [6.371, 4.248, 1.5], [2.124, 8.496, 1.5], [2.124, 4.248, 1.5], [6.371, 6.372, 3.048], [6.371, 2.124, 3.048], [2.124, 6.372, 3.048], [2.124, 2.124, 3.048], [8.495, 6.372, 4.501], [8.495, 2.124, 4.501], [4.247, 6.372, 4.501], [4.247, 2.124, 4.501], [0.0, 0.0, 5.954], [8.495, 4.248, 5.954], [4.247, 0.0, 5.954], [4.247, 4.248, 5.954], [6.371, 8.496, 7.501], [6.371, 4.248, 7.501], [2.124, 8.496, 7.501], [2.124, 4.248, 7.501], [6.343, 6.389, 9.047], [6.328, 2.105, 9.04], [2.182, 6.407, 9.057], [2.176, 2.088, 9.056], [8.504, 6.422, 10.5], [8.488, 2.103, 10.478], [4.269, 6.341, 10.615], [4.264, 2.129, 10.62], [5.611, 4.236, 11.154], [3.05, 4.234, 11.151], [0.039, 4.254, 11.947], [5.129, 8.479, 11.993], [8.09, 0.03, 12.065], [2.123, 1.584, 12.527], [2.11, 6.897, 12.481], [4.374, 5.794, 13.224], [4.396, 2.676, 13.224], [2.215, 4.214, 13.506], [6.356, 4.251, 13.585], [7.644, 6.449, 13.847], [7.731, 2.116, 13.894], [3.68, 8.45, 14.33], [0.951, 8.516, 14.933], [6.739, 0.059, 15.856], [2.364, 2.443, 15.528], [2.336, 6.049, 15.372], [0.123, 4.276, 15.139], [5.876, 5.708, 15.765], [5.895, 2.856, 15.81], [-0.179, 2.033, 16.344], [8.309, 6.546, 16.288], [6.727, 6.921, 18.322], [3.85, 8.232, 16.986], [1.414, 5.905, 18.165], [6.766, 1.813, 18.406], [4.072, 1.415, 19.481], [0.562, 0.031, 17.783], [7.661, 4.324, 17.666], [4.118, 4.289, 17.882], [1.363, 2.583, 18.351], [5.393, -0.949, 20.803], [2.478, 7.682, 20.361], [8.326, 6.141, 20.672], [5.581, 2.142, 21.516], [2.021, 1.907, 21.216], [7.994, 0.494, 20.751], [5.644, 4.678, 20.185], [2.686, 4.593, 20.577], [8.152, 3.491, 20.651]]}}, {"contact_face": "(100)", "contact_strains_percent": [-3.4, -3.4], "area_angstrom2": 90.2, "formula": "As27In45Li55P26", "electron_barrier_eV": -0.48, "hole_barrier_eV": 1.23, "interface_energy_J_per_m2": -2.51, "rough_electron_barriers_at_the_semiconductors_upper_and_lower_faces_from_the_field_in_its_middle_eV": [-0.55, -0.41], "depth_of_the_deepest_atom_whose_bonding_differs_from_the_bulks_angstrom": 4.6, "k_mesh": [4, 4, 1], "largest_force_eV_per_angstrom": 0.101, "relaxation_settled": true, "thickest_mixed_layer_angstrom": 6.8, "contact_atoms": 55, "contact_atoms_over_3.6_angstrom_from_the_semiconductors": 0, "structure_from_the_learned_potential": {"lattice_angstrom": [[-8.495, 4.248, 0.0], [-4.247, -8.496, 0.0], [-0.444, -0.153, 37.749]], "species": ["As", "In", "In", "Li", "Li", "Li", "Li", "Li", "P", "Li", "Li", "Li", "P", "P", "In", "P", "P", "Li", "Li", "Li", "Li", "Li", "In", "Li", "In", "Li", "Li", "As", "As", "As", "As", "As", "In", "In", "In", "In", "In", "P", "P", "P", "P", "P", "In", "In", "In", "In", "In", "As", "As", "As", "As", "As", "In", "In", "In", "In", "In", "P", "P", "P", "P", "P", "In", "In", "In", "In", "In", "As", "As", "As", "As", "As", "In", "In", "In", "In", "In", "P", "P", "P", "P", "P", "In", "In", "In", "In", "In", "As", "As", "As", "As", "As", "In", "In", "In", "In", "In", "P", "P", "P", "P", "P", "In", "In", "In", "Li", "Li", "In", "Li", "In", "As", "As", "Li", "Li", "As", "Li", "Li", "Li", "Li", "Li", "Li", "Li", "Li", "Li", "Li", "As", "As", "As", "P", "Li", "Li", "Li", "Li", "Li", "Li", "Li", "Li", "Li", "Li", "Li", "Li", "Li", "Li", "Li", "Li", "Li", "Li", "Li", "Li", "Li", "Li", "Li", "Li"], "cartesian_positions_angstrom": [[-2.033, -4.117, -16.628], [-6.724, 3.716, -17.574], [-6.359, -5.617, -16.003], [-6.694, -3.439, -14.23], [-9.461, 0.08, -14.429], [-10.68, -2.069, -15.239], [-1.874, 0.281, -14.137], [-4.035, -4.43, -14.728], [-4.194, -0.314, -14.776], [-11.465, -4.666, -14.608], [-2.491, -2.207, -14.763], [-6.495, -0.586, -13.827], [-4.195, -6.781, -13.965], [-4.662, -2.262, -13.654], [-8.401, -6.212, -13.953], [-8.587, -1.991, -13.668], [-8.612, 2.107, -13.614], [-5.904, -5.957, -12.389], [-10.782, -2.009, -12.331], [-6.452, 2.17, -12.311], [-6.598, -2.176, -11.936], [-4.159, -0.346, -12.164], [-0.071, -0.075, -11.904], [-4.28, -3.603, -11.617], [-8.58, 0.143, -11.8], [-8.614, -3.992, -12.136], [-8.39, -6.315, -10.817], [-6.205, 0.052, -10.626], [-10.536, -4.289, -10.583], [-6.53, -4.276, -10.612], [-2.296, 0.089, -10.574], [-2.26, -4.28, -10.475], [-6.415, 2.135, -8.887], [-10.609, -2.148, -8.926], [-6.31, -6.314, -8.91], [-6.374, -2.178, -8.944], [-2.126, -2.074, -8.972], [-8.495, -6.372, -7.501], [-8.495, -2.124, -7.501], [-4.247, -6.372, -7.501], [-4.247, -2.124, -7.501], [-8.495, 2.124, -7.501], [-8.495, -4.248, -6.048], [-8.495, 0.0, -6.048], [-4.247, -4.248, -6.048], [-4.247, 0.0, -6.048], [0.0, 0.0, -6.048], [-10.618, -4.248, -4.501], [-10.618, 0.0, -4.501], [-6.371, -4.248, -4.501], [-6.371, 0.0, -4.501], [-2.124, 0.0, -4.501], [-6.371, 2.124, -2.952], [-10.618, -2.124, -2.952], [-6.371, -6.372, -2.952], [-6.371, -2.124, -2.952], [-2.124, -2.124, -2.952], [-8.495, -6.372, -1.5], [-8.495, -2.124, -1.5], [-4.247, -6.372, -1.5], [-4.247, -2.124, -1.5], [-8.495, 2.124, -1.5], [-8.495, -4.248, -0.047], [-8.495, 0.0, -0.047], [-4.247, -4.248, -0.047], [-4.247, 0.0, -0.047], [0.0, 0.0, -0.047], [-10.618, -4.248, 1.5], [-10.618, 0.0, 1.5], [-6.371, -4.248, 1.5], [-6.371, 0.0, 1.5], [-2.124, 0.0, 1.5], [-6.371, 2.124, 3.048], [-10.618, -2.124, 3.048], [-6.371, -6.372, 3.048], [-6.371, -2.124, 3.048], [-2.124, -2.124, 3.048], [-8.495, -6.372, 4.501], [-8.495, -2.124, 4.501], [-4.247, -6.372, 4.501], [-4.247, -2.124, 4.501], [-8.495, 2.124, 4.501], [-8.495, -4.248, 5.954], [-8.495, 0.0, 5.954], [-4.247, -4.248, 5.954], [-4.247, 0.0, 5.954], [0.0, 0.0, 5.954], [-10.618, -4.248, 7.501], [-10.618, 0.0, 7.501], [-6.371, -4.248, 7.501], [-6.371, 0.0, 7.501], [-2.124, 0.0, 7.501], [-6.427, 2.126, 9.032], [-10.616, -2.119, 9.038], [-6.316, -6.344, 9.016], [-6.453, -2.126, 9.044], [-2.071, -2.155, 8.998], [-8.468, -6.287, 10.487], [-8.537, 2.016, 10.591], [-4.241, -6.349, 10.575], [-4.241, -2.205, 10.467], [-8.557, -1.999, 10.692], [-3.55, -0.006, 11.624], [-0.54, -0.093, 11.964], [-8.608, -4.194, 12.034], [-6.38, 1.666, 12.164], [-10.892, -2.397, 12.219], [-3.72, -4.211, 12.051], [-6.14, -1.988, 12.319], [-9.083, 0.156, 12.444], [-11.04, -4.597, 13.595], [-5.019, 0.056, 13.82], [-6.769, -7.733, 14.068], [-3.381, -2.002, 13.876], [-7.254, -3.581, 14.311], [-8.744, -5.812, 14.409], [-10.918, -0.212, 14.702], [-6.809, 1.577, 14.967], [-1.038, -1.025, 15.491], [-12.083, -3.049, 15.337], [-7.426, -0.929, 14.544], [-5.442, -2.08, 15.49], [-5.391, -5.16, 14.238], [-9.556, -3.055, 15.02], [-4.004, -0.003, 16.151], [-5.924, -7.042, 16.35], [-2.994, -2.469, 16.468], [-10.496, -1.882, 17.026], [-6.696, -0.047, 16.964], [-9.188, 0.237, 16.527], [-7.657, 2.04, 17.994], [-12.46, -3.236, 18.005], [-8.013, -2.06, 17.304], [-5.053, -1.842, 18.178], [-1.972, -0.7, 18.089], [-7.094, -4.82, 16.552], [-4.204, -4.855, 16.918], [-10.564, -2.111, 19.625], [-7.065, -0.2, 19.443], [-9.295, 1.882, 21.139], [-9.864, -4.184, 17.948], [-7.494, -3.773, 19.813], [-2.326, -3.82, 18.625], [-5.115, 1.44, 18.086], [-6.633, -6.44, 18.817], [-13.331, -3.344, 21.26], [-9.348, -4.141, 22.229], [-8.714, -1.446, 21.591], [-6.749, 1.31, 22.195], [-9.139, -6.18, 20.524], [-4.714, -4.657, 20.18], [-5.604, -2.237, 21.576], [-3.601, -0.089, 20.812]]}, "structure_relaxed_in_r2scan": {"lattice_angstrom": [[-8.495, 4.248, 0.0], [-4.247, -8.496, 0.0], [-0.418, -0.114, 37.819]], "species": ["As", "In", "In", "Li", "Li", "Li", "Li", "Li", "P", "Li", "Li", "Li", "P", "P", "In", "P", "P", "Li", "Li", "Li", "Li", "Li", "In", "Li", "In", "Li", "Li", "As", "As", "As", "As", "As", "In", "In", "In", "In", "In", "P", "P", "P", "P", "P", "In", "In", "In", "In", "In", "As", "As", "As", "As", "As", "In", "In", "In", "In", "In", "P", "P", "P", "P", "P", "In", "In", "In", "In", "In", "As", "As", "As", "As", "As", "In", "In", "In", "In", "In", "P", "P", "P", "P", "P", "In", "In", "In", "In", "In", "As", "As", "As", "As", "As", "In", "In", "In", "In", "In", "P", "P", "P", "P", "P", "In", "In", "In", "Li", "Li", "In", "Li", "In", "As", "As", "Li", "Li", "As", "Li", "Li", "Li", "Li", "Li", "Li", "Li", "Li", "Li", "Li", "As", "As", "As", "P", "Li", "Li", "Li", "Li", "Li", "Li", "Li", "Li", "Li", "Li", "Li", "Li", "Li", "Li", "Li", "Li", "Li", "Li", "Li", "Li", "Li", "Li", "Li", "Li"], "cartesian_positions_angstrom": [[-2.247, -4.137, -16.588], [-7.265, 3.728, -17.715], [-6.707, -5.527, -16.388], [-6.853, -3.327, -14.592], [-9.556, 0.13, -14.415], [-10.69, -1.993, -15.033], [-1.986, 0.77, -14.458], [-4.248, -4.455, -14.883], [-4.211, -0.265, -14.825], [-11.681, -4.564, -14.689], [-2.497, -2.074, -14.576], [-6.526, -0.607, -13.971], [-4.152, -6.708, -13.755], [-4.762, -2.276, -13.762], [-8.513, -6.034, -14.178], [-8.608, -1.918, -13.654], [-8.603, 2.082, -13.573], [-6.083, -5.826, -12.564], [-10.733, -2.052, -12.248], [-6.438, 2.229, -12.405], [-6.569, -2.208, -12.027], [-4.123, -0.392, -12.257], [-0.107, -0.059, -11.931], [-4.235, -3.816, -11.842], [-8.55, 0.126, -11.808], [-8.606, -3.978, -12.194], [-8.395, -6.308, -10.878], [-6.163, 0.046, -10.637], [-10.534, -4.311, -10.575], [-6.502, -4.274, -10.609], [-2.319, 0.066, -10.554], [-2.257, -4.268, -10.468], [-6.416, 2.113, -8.915], [-10.606, -2.159, -8.951], [-6.301, -6.324, -8.942], [-6.368, -2.173, -8.984], [-2.128, -2.076, -8.983], [-8.495, -6.372, -7.501], [-8.495, -2.124, -7.501], [-4.247, -6.372, -7.501], [-4.247, -2.124, -7.501], [-8.495, 2.124, -7.501], [-8.495, -4.248, -6.048], [-8.495, 0.0, -6.048], [-4.247, -4.248, -6.048], [-4.247, 0.0, -6.048], [0.0, 0.0, -6.048], [-10.618, -4.248, -4.501], [-10.618, 0.0, -4.501], [-6.371, -4.248, -4.501], [-6.371, 0.0, -4.501], [-2.124, 0.0, -4.501], [-6.371, 2.124, -2.952], [-10.618, -2.124, -2.952], [-6.371, -6.372, -2.952], [-6.371, -2.124, -2.952], [-2.124, -2.124, -2.952], [-8.495, -6.372, -1.5], [-8.495, -2.124, -1.5], [-4.247, -6.372, -1.5], [-4.247, -2.124, -1.5], [-8.495, 2.124, -1.5], [-8.495, -4.248, -0.047], [-8.495, 0.0, -0.047], [-4.247, -4.248, -0.047], [-4.247, 0.0, -0.047], [0.0, 0.0, -0.047], [-10.618, -4.248, 1.5], [-10.618, 0.0, 1.5], [-6.371, -4.248, 1.5], [-6.371, 0.0, 1.5], [-2.124, 0.0, 1.5], [-6.371, 2.124, 3.048], [-10.618, -2.124, 3.048], [-6.371, -6.372, 3.048], [-6.371, -2.124, 3.048], [-2.124, -2.124, 3.048], [-8.495, -6.372, 4.501], [-8.495, -2.124, 4.501], [-4.247, -6.372, 4.501], [-4.247, -2.124, 4.501], [-8.495, 2.124, 4.501], [-8.495, -4.248, 5.954], [-8.495, 0.0, 5.954], [-4.247, -4.248, 5.954], [-4.247, 0.0, 5.954], [0.0, 0.0, 5.954], [-10.618, -4.248, 7.501], [-10.618, 0.0, 7.501], [-6.371, -4.248, 7.501], [-6.371, 0.0, 7.501], [-2.124, 0.0, 7.501], [-6.414, 2.127, 9.048], [-10.582, -2.13, 9.054], [-6.294, -6.338, 9.039], [-6.425, -2.13, 9.085], [-2.081, -2.158, 9.025], [-8.453, -6.297, 10.485], [-8.532, 1.99, 10.566], [-4.199, -6.356, 10.555], [-4.215, -2.257, 10.492], [-8.541, -2.047, 10.698], [-3.574, -0.035, 11.616], [-0.511, -0.101, 11.911], [-8.601, -4.242, 12.116], [-6.383, 1.622, 12.221], [-10.799, -2.407, 12.163], [-3.742, -4.272, 12.143], [-6.119, -2.023, 12.449], [-9.086, 0.112, 12.397], [-11.052, -4.582, 13.58], [-4.972, 0.054, 13.845], [-6.71, -7.719, 13.971], [-3.424, -2.046, 13.948], [-7.351, -3.504, 14.393], [-8.592, -5.891, 14.71], [-10.91, -0.233, 14.794], [-6.873, 1.586, 14.91], [-1.074, -0.973, 15.665], [-12.168, -2.934, 15.254], [-7.561, -0.899, 14.557], [-5.521, -2.009, 15.566], [-5.485, -5.03, 14.275], [-9.622, -3.205, 15.218], [-3.862, -0.064, 16.115], [-6.026, -6.956, 16.267], [-2.997, -2.471, 16.484], [-10.554, -1.844, 17.053], [-6.699, 0.041, 16.92], [-9.205, 0.325, 16.638], [-7.556, 2.094, 17.896], [-12.543, -3.212, 17.888], [-8.046, -1.962, 17.383], [-5.03, -1.746, 18.185], [-1.944, -0.76, 18.24], [-7.083, -4.655, 16.675], [-4.267, -4.791, 16.977], [-10.802, -2.061, 19.684], [-7.03, -0.163, 19.417], [-9.503, 1.874, 21.159], [-9.908, -4.134, 18.155], [-7.468, -3.544, 19.723], [-2.383, -3.777, 18.698], [-4.914, 1.426, 17.952], [-6.629, -6.403, 18.803], [-13.326, -2.919, 21.401], [-9.601, -4.129, 21.79], [-8.782, -1.315, 21.566], [-7.034, 1.513, 22.416], [-9.584, -6.333, 20.467], [-4.848, -4.509, 20.068], [-5.474, -2.064, 21.494], [-3.499, -0.016, 20.8]]}}], "notes_on_the_results": {"notes": ["in cells 1, 2 and 3 the two interfaces together are rich in the semiconductor's anions, as the search could choose among a face's endings and add atoms; a real contact with fewer to draw on could have another barrier", "in cells 1 and 3 none of the contact's atoms is clear of the semiconductor's, so the Fermi level is the reacted layer's, which needn't be a metal", "at electron barriers under 0.10 eV the Fermi level is inside r²SCAN's own conduction band, whose electrons may hold the barrier up", "in all of its cells the two crystals have mixed, so the interface isn't abrupt: the barrier there is that of the mixed layer found, and not of the contact's own crystal and face, and the interface energy includes the heat of that reaction, as far as this thin cell and short search let it go", "the search could add or remove atoms at the chemical potentials given, as if from a reservoir, and the interface energy includes what that gained; had the two crystals been their only source, with pure elements left over or the alloy's proportions shifted, the same cells would give −2.30 J/m², or less if those elements reacted in turn", "in cells 1, 2 and 3 the thin contact has sheared, changed its structure or lost its order, as most atoms in its middle have left its crystal's sites, and the interface energy includes what that gained", "along (001) this ordered alloy is a stack of pure planes, and the search tried only three of each face's four endings, so which parent compound's layer meets the contact, and a surplus of up to a plane, may come from that limit or from only a slight preference"]}, "run_times": ["structure search with the learned potential PET-MAD, 5 runs (94 to 153 atoms): 419 to 962 s each on 16 vCPUs (AMD EPYC, Intel Xeon).", "r²SCAN relaxation in our DFT code, 3 runs (94 to 153 atoms): 65 to 453 s each on 16 vCPUs (AMD EPYC, Intel Xeon).", "r²SCAN single point in our DFT code (94 atoms): 516 s on 16 vCPUs (Intel Xeon).", "r²SCAN single point in our DFT code, 2 runs (124 to 153 atoms): 170 to 297 s each on 16 vCPUs (AMD EPYC)."]}